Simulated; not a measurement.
{"formula": "Mn5SnBr12", "space_group": "C2/m", "property": "a calculation that gave no result", "of": {"calculation": "magnetocrystalline anisotropy", "settings": {"functional": "r2SCAN", "self-consistent": false}}, "method": {"name": "magnetocrystalline anisotropy, for the crystal as relaxed in r²SCAN+U+rVV10 (U = 1.7 eV on Mn)", "program": "dft"}, "notes": ["The remaining notes are on the crystal's structure and ground state.", "In our tests on five chlorides and bromides, the gap in r²SCAN with a U was up to 1.5 eV too narrow.", "r²SCAN+U+rVV10 can choose the wrong magnetic order, or give one to a crystal that really has none."], "caution": "The crystal's structure or ground state is in some doubt; see the notes after the results.", "structure": {"cell": {"a": 6.822, "b": 11.816, "c": 12.721, "beta": 100.3}, "sites": [["Mn", "2a", 0, 0, 0], ["Mn", "4g", 0, 0.3337, 0], ["Mn", "4h", 0, 0.1667, 0.5], ["Sn", "2d", 0, 0.5, 0.5], ["Br", "4i", 0.179, 0, 0.6269], ["Br", "4i", 0.3737, 0, 0.1198], ["Br", "8j", 0.1276, 0.1664, 0.8821], ["Br", "8j", 0.224, 0.3183, 0.627]], "relaxed_in": "r²SCAN+U+rVV10 (U = 1.7 eV on Mn)", "starting_structure": "a calculated one from the Alexandria database"}, "ground_state": {"method": "r²SCAN+U+rVV10", "program": "dft", "energy_above_hull_meV_per_atom": 17, "magnetic_order": "ferrimagnetic", "kind_of_order_is_decided_in_this_method": false}, "notes_on_the_results": {"notes": ["The anisotropy is not settled, since the spins' response to spin–orbit coupling comes out unstable. An unstable response may be the method's fault, or the calculated collinear order may be no minimum.", "The remaining notes are on the crystal's structure and ground state.", "The magnetic order is undecided, since the lowest states are too close to rank with confidence."]}, "run_times": {"this_calculation": ["r²SCAN single point with force-theorem magnetic anisotropy, stopped by an error, 3 runs (18 atoms, 24 k-points, spin-polarised): 88 s to 2.1 min each on 16 vCPUs (Intel Xeon), summing to 5.2 min."]}}